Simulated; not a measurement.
{"formula": "YbNiC2", "space_group": "Amm2", "property": "plasma frequency and Fermi velocity", "method": {"name": "r²SCAN", "program": "The DFT code and BoltzTraP2 26.3.1", "known_error": "In our tests on 28 metals, its plasma frequencies missed the measured ones by 13% in the median and were mostly too high, most of all in the magnets Fe and FeSn, at 1.7 and 2.6 times the measured."}, "notes": ["BoltzTraP2 interpolated the bands from 656 irreducible k-points. The sums over the Fermi surface are at 300 K, without spin–orbit coupling. The plasma frequency is Drude's, unscreened. All electrons are taken to have one mean free path λ, which isn't calculated. Correlations that make electrons heavier are left out.", "These are the figures of the magnetic order that is given, and can change much with that order.", "The remaining notes are on the crystal's structure and ground state.", "r²SCAN binds trivalent Yb too weakly, by about 0.6 eV for each Yb atom beyond its usual error, and divalent YbCl₂ by 0.4, in our tests against measurement. It also puts Yb's filled 4f levels too high, which narrows the gap of a compound of divalent Yb or closes it."], "caution": "The crystal's structure or ground state is in some doubt; see the notes after the results.", "values": {"plasma_frequency_eV": 2.33, "rms_fermi_velocity_1e5_m_per_s": 1.31, "resistivity_times_mean_free_path_1e-16_ohm_m2": 20.1, "lowest_plasma_frequency_eV": 1.06, "highest_plasma_frequency_eV": 3.16, "resistivity_times_mean_free_path_along_best_axis_1e-16_ohm_m2": 12.9, "resistivity_times_mean_free_path_along_worst_axis_1e-16_ohm_m2": 39.2, "spin_polarisation_of_current_percent": 32}, "structure": {"cell": {"a": 3.549, "b": 4.493, "c": 5.982}, "sites": [["Yb", "2a", 0, 0, 0], ["Ni", "2b", 0.5, 0, 0.3834], ["C", "4e", 0.5, 0.1499, 0.6942]], "relaxed_in": "r²SCAN", "starting_structure": "a calculated one from the Materials Project"}, "ground_state": {"method": "r²SCAN", "program": "dft", "energy_above_hull_meV_per_atom": 0, "magnetic_order": "ferromagnetic", "kind_of_order_is_decided_in_this_method": false}, "notes_on_the_results": {"notes": ["The plasma frequency is 3.16 eV along a, 2.27 along b and 1.06 along c, with a root mean square of 2.33.", "The resistivity times λ is 12.9 × 10⁻¹⁶ Ω m² along a, 21.9 along b and 39.2 along c, with a harmonic mean of 20.1.", "The mean plasma frequency is 1.89 eV for the majority spin and 1.36 eV for the minority spin, which add in squares. In these sums the two spins have 0.11 and 1.34 states per eV and atom, with root-mean-square velocities of 3.92 and 0.80 × 10⁵ m/s. With one relaxation time, the current's spin polarisation is 32%, in favour of the majority spin.", "The remaining notes are on the crystal's structure and ground state.", "The magnetic order is undecided, since the lowest states are too close to rank with confidence. DFT often gives a metal weak moments that the real one lacks, so this one's may not be real.", "Spin–orbit coupling takes the ground state's density of states at the Fermi level from 1.19 to 1.49 per eV per atom. So large a change may come from a sharp peak, and is then unreliable.", "Spin–orbit coupling takes the ground state's largest spin moment from 0.33 to 0.22 μB."]}, "run_times": {"this_property": ["r²SCAN single point with band energies, 3 runs (4 atoms, 4,992 k-points, spin-polarised): from 1.8 min (bands at 256 k-points) to 2.4 min (bands at 320 k-points) on 16 vCPUs (AMD EPYC), summing to 6.3 min.", "BoltzTraP2, band interpolation and Boltzmann transport, 2 runs (4 atoms, 8 bands): 7 s (256 irreducible k-points) and 8 s (656 irreducible k-points) on 4 vCPUs (AMD EPYC).", "Together these used 1.7 vCPU-hours."]}}